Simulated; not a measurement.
{"formula": "La3RhSn", "space_group": "Amm2", "property": "relaxed structure and formation energy", "method": {"name": "r²SCAN", "program": "dft", "known_error": "On alloys and other crystals with few anions or none in our tests, it missed measured formation enthalpies by 0.05 eV per atom and volumes by 1.5% on average. Its competing phases and elements may have used any of our builds. Put on one zero, their energies agreed within 0.13 meV per atom in nine of ten, but about one magnetic run in fifty ended in another state."}, "notes": ["A learned potential took the relaxation's first steps, and DFT finished it. No distortion of lower symmetry was looked for, except any that an order of spins or orbitals brings, so the crystal may be unstable against one.", "The values with spin–orbit coupling rest on a further run, with no atom moved and the spins started along c. All the others leave it out.", "The hull is built from a list of measured and predicted phases of these elements, in the same method. Most of those were relaxed by a learned potential and then loosely by DFT, which in a few left the potential's cell as it was.", "In our tests the cohesive energies of 22 transition metals missed by 0.4 eV per atom on average, and a compound carries its elements' errors in proportion.", "The states at the Fermi level are averaged over about 0.1 eV.", "A label such as La1 counts that element's sites, in the structure's order.", "The formation energy is relative to double hcp La, fcc Rh and grey Sn.", "r²SCAN puts grey tin, the reference for Sn, about 0.1 eV per atom too far below white tin, the metal (against the real difference in Mehl et al., arXiv:2010.07168). So a metal's formation energy can be about 0.1 eV too high for each Sn atom, as our fit to measured intermetallics also finds, with a wide scatter. That changes its energy above the hull only where elemental Sn is a competing phase.", "r²SCAN can give a metal moments that are too large, or that the real one lacks, and can choose the wrong order."], "values": {"formation_energy_eV_per_atom": -0.747, "energy_above_hull_meV_per_atom": 65, "cohesive_energy_eV_per_atom": 4.85, "band_gap_eV": 0.0, "states_at_fermi_level_per_eV_per_atom": 0.53, "unenhanced_sommerfeld_coefficient_mJ_per_K2_per_mol_of_atoms": 1.26, "density_g_per_cm3": 6.88, "volume_Å3_per_atom": 30.83, "magnetic_order": "ferromagnetic", "kind_of_order_is_decided_in_this_method": true, "net_moment_μB_per_formula_unit": 0.24, "formation_energy_with_spin_orbit_eV_per_atom": -0.748, "band_gap_with_spin_orbit_eV": 0.0, "states_at_fermi_level_with_spin_orbit_per_eV_per_atom": 0.53, "dimensions_of_bonding": 3, "is_polar": true, "nearest_neighbours_Å": {"Rh–Rh": 2.63, "La–Rh": 2.66, "La–Sn": 3.28}, "neighbours": {"La1": "4 Sn at 3.49 Å, 2 Rh at 3.61 Å and 6 La (4 at 3.87 and 2 at 4.03 Å)", "La2": "4 Rh at 3.24 Å, 2 Sn at 3.35 Å and 4 La (2 at 3.46 and 2 at 4.03 Å)", "La3": "1 Rh at 2.80 Å, 4 Sn (2 at 3.47 and 2 at 3.58 Å) and 4 La (2 at 3.58 and 2 at 3.97 Å) [1 more Rh at 3.85 Å]", "La4": "2 Rh at 2.66 Å (125° apart), 2 Sn at 3.28 and 3.50 Å and 8 La at 3.46 to 4.00 Å", "Rh": "1 Rh at 2.63 Å and 6 La (3 at 2.66 to 2.80 and 3 at 3.24 to 3.61 Å)", "Sn": "9 La at 3.28 to 3.58 Å"}, "lowest_mixture_of_other_formulas": [{"formula": "La5RhSn2", "space_group": "Pbam", "share_of_atoms": 0.8, "formation_energy_eV_per_atom": -0.812, "structure_is_from": "Alexandria"}, {"formula": "LaRh", "space_group": "P6_3/mmc", "share_of_atoms": 0.2, "formation_energy_eV_per_atom": -0.812, "structure_is_from": "Alexandria"}], "energy_above_that_mixture_meV_per_atom": 65}, "structure": {"cell": {"a": 4.713, "b": 15.541, "c": 8.418}, "sites": [["La", "2a", 0, 0, 0], ["La", "2b", 0.5, 0, 0.3887], ["La", "4d", 0, 0.2219, 0.3861], ["La", "4e", 0.5, 0.1287, 0.7237], ["Rh", "4d", 0, 0.0846, 0.6011], ["Sn", "4e", 0.5, 0.1547, 0.1108]], "relaxed_in": "r²SCAN", "before_relaxation": {"source": "a calculated one from the Open Quantum Materials Database", "space_group": "Amm2", "cell": {"a": 4.756, "b": 15.598, "c": 8.341}, "sites": [["La", "2a", 0, 0, 0], ["La", "2b", 0.5, 0, 0.4212], ["La", "4d", 0, 0.2166, 0.4203], ["La", "4e", 0.5, 0.1447, 0.7549], ["Rh", "4d", 0, 0.0839, 0.6308], ["Sn", "4e", 0.5, 0.1506, 0.1401]]}}, "notes_on_the_results": {"notes": ["Another structure of this formula, one from Alexandria in space group Pnma, lies 56 meV per atom below the crystal. That structure has a formation energy of −0.803 eV per atom and 30.7 Å³ per atom, and is listed with 20 atoms in its primitive cell. On its own mesh of k-points, that structure's gap is zero in r²SCAN."]}, "run_times": {"relaxation_and_ground_state": ["The learned potential PET-MAD, first guess at the structure, which DFT may not use (10 atoms): 11 s on 4 vCPUs (AMD EPYC).", "r²SCAN single point, 6 runs (10 atoms): from 12 s (120 k-points, light settings) to 30 s (144 k-points, spin-polarised, light settings) on 4 vCPUs (AMD EPYC), summing to 2.3 min.", "r²SCAN single point, 11 runs (spin-polarised): from 20 s (10 atoms, 192 k-points, light settings) to 13 min (40 atoms, 64 k-points, light settings) on 16 vCPUs, summing to 27 min.", "r²SCAN relaxation (10 atoms, 120 k-points, spin-polarised, 8 steps): 2.0 min on 16 vCPUs (Intel Xeon).", "r²SCAN single point with band energies (10 atoms, 396 k-points, bands at 141 k-points, spin-polarised): 1.8 min on 16 vCPUs (Intel Xeon).", "r²SCAN single point with density of states (10 atoms, 60 k-points, 480-point k-mesh for the density of states, spin-polarised): 51 s on 16 vCPUs (Intel Xeon).", "r²SCAN+SOC single point with density of states (10 atoms, 60 k-points, 480-point k-mesh for the density of states): 2.7 min on 16 vCPUs (Intel Xeon).", "Together these used 9.3 vCPU-hours."]}}